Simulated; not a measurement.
{"formula": "Fr2TlSbBr6", "space_group": "Fm-3m", "property": "band gap", "method": {"name": "HSE06, without phonons or spin–orbit coupling, but for the values that name the coupling", "program": "dft", "known_error": "In our tests on ten halides of Tl or Pb, HSE06 without spin–orbit coupling missed the measured gap by 0.3 eV on average, either way."}, "notes": ["The change that spin–orbit coupling makes to the gap is from HSE06 made self-consistent with it.", "In our tests on five halides of Tl or Pb, HSE06's gap with the coupling was 0.4 to 1.0 eV narrower than the measured one.", "The remaining notes are on the crystal's structure and ground state.", "Nearly all the compounds of Fr from which the hull is built are copies of like elements' compounds, so a missing competing phase is likelier than usual."], "values": {"band_gap_eV": 1.33, "gap_type": "direct", "valence_top_at": "Γ", "conduction_bottom_at": "Γ", "least_direct_gap_eV": 1.33, "band_gap_with_spin_orbit_eV": 0.7, "least_direct_gap_with_spin_orbit_eV": 0.7}, "structure": {"cell": {"a": 11.704}, "sites": [["Fr", "8c", 0.25, 0.25, 0.25], ["Tl", "4a", 0, 0, 0], ["Sb", "4b", 0.5, 0.5, 0.5], ["Br", "24e", 0.2621, 0, 0]], "relaxed_in": "r²SCAN+rVV10", "starting_structure": "a guess, made by putting other elements into another crystal's structure, with its cell estimated from like compounds, by learned potentials and a fit to DFT's volumes"}, "ground_state": {"method": "r²SCAN+rVV10", "program": "dft", "energy_above_hull_meV_per_atom": 29, "band_gap_eV": 1.11, "band_gap_with_spin_orbit_eV": 0.49, "magnetic_order": "none"}, "run_times": {"this_property": ["HSE06 single point, 2 runs (10 atoms): 4 s (2×2×2 k-mesh) and 10 s (4×4×4 k-mesh) on 16 vCPUs (AMD EPYC).", "HSE06+SOC single point (10 atoms, 2×2×2 k-mesh): 47 s on 32 vCPUs (AMD EPYC).", "Together these used 29 vCPU-minutes."]}}